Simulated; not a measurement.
{"formula": "Sc2CF2", "space_group": "P-3m1", "property": "dielectric response", "method": {"name": "r²SCAN perturbation theory for the field, and r²SCAN+rVV10 finite displacements for the vibrations, at 0 K", "program": "dft"}, "notes": ["In our tests on crystals that have gaps under 1.5 eV and no Pb or Bi, the electronic permittivity was up to 40% off.", "The indices and the reflectance, at normal incidence, hold well below the gap and above the vibrations, and the polarisability is by Clausius and Mossotti's relation. A single permittivity is a mean over directions, and the single index and the reflectance follow from the mean electronic permittivity. The principal indices are listed lowest first, and the birefringence is their spread.", "Tensors have x along a and y in the plane of a and b, and a Born tensor is that of the atom at its site's listed position, with a row for each direction of the field.", "The listed frequencies are harmonic, at Γ and transverse, with each degenerate set given once. Stability away from Γ wasn't calculated.", "The remaining notes are on the crystal's structure and ground state.", "The gap in r²SCAN+rVV10 is typically 20 to 30% too narrow, by our tests."], "structure": {"cell": {"a": 3.302, "c": 6.435}, "sites": [["Sc", "2d", "1/3", "2/3", 0.1954], ["C", "1a", 0, 0, 0], ["F", "2d", "1/3", "2/3", 0.6367]], "relaxed_in": "r²SCAN+rVV10", "starting_structure": "a calculated one from the Open Quantum Materials Database"}, "values": {"static_permittivity": 23.8, "electronic_permittivity": 6.59, "ionic_permittivity": 17.2, "refractive_index": 2.57, "principal_refractive_indices": [1.905, 2.841, 2.841], "birefringence": 0.936, "reflectance_below_the_gap": 0.193, "electronic_polarisability_Å3_per_formula_unit": 9.44, "static_permittivity_tensor": [[30.7, 0, 0], [0, 30.7, 0], [0, 0, 10.1]], "electronic_permittivity_tensor": [[8.07, 0, 0], [0, 8.07, 0], [0, 0, 3.63]], "born_charges_e": [{"site": "Sc", "mean": 3.55, "tensor": [[4.12, 0, 0], [0, 4.12, 0], [0, 0, 2.41]]}, {"site": "C", "mean": -3.78, "tensor": [[-4.93, 0, 0], [0, -4.93, 0], [0, 0, -1.5]]}, {"site": "F", "mean": -1.66}], "infrared_active_frequencies_cm-1": [259, 268, 438, 660], "permittivity_that_each_adds": [9.92, 2.04, 5.15, 0.12], "other_optical_frequencies_cm-1": [192, 297, 323, 491], "highest_polar_longitudinal_frequency_cm-1": 704}, "ground_state": {"method": "r²SCAN+rVV10", "program": "dft", "energy_above_hull_meV_per_atom": 0, "magnetic_order": "none"}, "notes_on_the_results": {"notes": ["Of the 17.2 that the ions add to the mean permittivity, 9.93 comes from the vibration at 259 cm⁻¹ (kinetic energy 66% F and 33% Sc), 5.15 from that at 438 cm⁻¹ (90% C) and 2.04 from that at 268 cm⁻¹ (70% F and 30% Sc). The polar vibrations' mean frequency, weighted by what each adds and taken over inverse squares, is 291 cm⁻¹.", "The lowest optical vibration's kinetic energy is 85% Sc and 15% F, and the highest one's 91% C.", "The structure's symmetry forbids piezoelectricity."], "on_the_method": {"known_error": "In our tests against measurements, in r²SCAN, electronic permittivities over 5, in transition metals' compounds, were typically 16% too high (12 crystals), and static ones from 20 to 40 were 16% off (20, mostly measured at room temperature)."}}, "run_times": {"this_property": ["r²SCAN+rVV10 finite-difference Γ-point phonons with their ground state (5 atoms, 288 k-points): 10 s on 16 vCPUs (AMD EPYC).", "r²SCAN DFPT permittivity and Born charges with their ground state (5 atoms, 288 k-points, further k-points of its own for the field's response): 26 s on 4 vCPUs (AMD EPYC).", "Together these used 4.4 vCPU-minutes."]}}